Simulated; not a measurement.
{"material": "Ru(0001) on TiO₂(110) (brookite structure)", "family": "metal films on oxides and halides", "design": {"metal": "Ru(0001)", "substrate": "brookite-TiO2(110)"}, "interface": "Ru(0001) on TiO₂(110) (brookite structure)", "metal_structure": "hcp", "model": "A clean film on a clean face, at 0 K. It is strained to a common cell with at least six of its atoms to a layer, and never to a smaller one or a multiple of that, even where the two lattices match, so it usually meets the face at many different sites. The work of adhesion is the work to part them, or twice the metal's surface energy if that is less. The contact angle follows from it by the Young–Dupré equation.", "method": "r²SCAN+rVV10 with PAW at 450 eV, in the DFT code. The learned potential PET-MAD searched for the face's reconstruction and the film's placing, and DFT relaxed the lowest that it found, with the ceramic's lower half held and the film's outer layers rigid. There is no dipole correction. Each material's crystal and surface energy, and an insulator's band edges, were calculated once beforehand, and aren't among this design's timed runs.", "check_against_measurements": {"summary": "The work of adhesion was compared with published wetting, mostly read at second hand (Harding 1970, Ogino 1973, Li 1992, Gladkikh 2015, and others). Nearly all is of liquid drops, whose works were divided by 0.78, the median ratio of the liquids' measured tensions to the calculated surface energies. On 46 pairs, changes were 0.73 J/m² off, against 0.84 for predicting none, but changes of substrate alone were no better than predicting none, and Fe, Co and Ni on silica came out about 1 J/m² too low. So the least change is supported only for a change of metal. A single contact angle, fitted to all pairs, does better, at 0.60. Pairs that reacted in the laboratory were left out, though some are allowed here, such as Ti on MgO. The angle was not scored, and the height and the barrier are unchecked. Three pairs that were found later, on Y₂O₃ and BaTiO₃, were missed by 0.4 to 0.6 J/m², and leave those figures nearly as they are. Only 16 of the listed crystals were compared, so the rest are unchecked, as are films of Sb, Bi and compounds.", "properties": {"work of adhesion": {"bar": "missed, with an error in a change of 0.73 J/m² where at most 0.45 was allowed, and 73% of signs right where 80% were needed", "least_change_taken_as_resolved": "0.8 J/m²"}}, "failed": {"a work of adhesion's change between two substrates": "an error in a change of 0.68 J/m², against a bar of 0.45 and 0.60 for predicting no change"}}, "warnings": ["A barrier below about 1 eV may be no barrier at all, since r²SCAN's Fermi level stops near its own conduction edge, which lies up to 0.8 eV below HSE06's.", "There is no Hubbard U, and no spin unless the metal is a magnet, so electrons that pass to the oxide's cations are poorly described."], "work_of_adhesion_J_per_m2": 1.46, "work_to_part_J_per_m2": 1.46, "work_to_part_before_sides_relax_J_per_m2": 2.22, "work_to_part_by_PET_MAD_J_per_m2": 0.87, "given_back_as_sides_relax_J_per_m2": {"film": 0.1, "ceramic": 0.65}, "contact_angle_degrees": 123, "metal_surface_energy_J_per_m2": 3.24, "ceramic_surface_energy_mean_of_both_faces_J_per_m2": 1.28, "first_layer_above_highest_ceramic_atom_angstrom": 1.9, "first_layer_to_nearest_ceramic_atom": {"Ru–Ti": {"least_angstrom": 2.47, "mean_angstrom": 3.02, "film_atoms": 18, "film_atoms_near_the_least": 4, "near_means_within_angstrom": 0.35}, "Ru–O": {"least_angstrom": 2.01, "mean_angstrom": 2.4, "film_atoms": 18, "film_atoms_near_the_least": 11, "near_means_within_angstrom": 0.35}}, "in_the_top_angstrom_of_a_cell_of_the_bare_face": "7 O and 2 Ti", "area_angstrom2": 114.3, "film_principal_strains": [0.038, -0.0275], "angle_as_laid_between_film_shortest_in_plane_bond_and_face_shortest_repeat_degrees": 0.0, "k_mesh": [5, 1, 1], "electron_barrier_with_HSE06_edges_eV": 0.56, "ceramic_HSE06_gap_on_its_mesh_eV": 3.87, "barrier_range_over_the_middle_atoms_eV": 1.62, "barrier_definition": "The bulk's HSE06 conduction edge, lined up on the electrostatic potential at the slab's middle atoms, less the slab's r²SCAN+rVV10 Fermi level. The range is the span of those atoms' line-ups. That span is between single sites of a thin, relaxed slab, and isn't the mean's error. In 173 test designs the innermost atoms alone moved the mean by at most about 0.25 eV.", "bulk_HSE06_and_r2SCAN_edges_seconds_on_16_CPUs": 169, "crystals": ["TiO₂ is indexed in Pbca, with a = 5.121 Å, b = 9.170 Å, c = 5.443 Å, as DFT relaxed it. It started from the Crystallography Open Database's entry 9009087, which PET-MAD relaxed first."], "structure_relaxed_by_PET_MAD": {"cell_angstrom": [[0.0, 5.443, 0.0], [-21.006, 0.0, 0.0], [0.0, 0.0, 27.038]], "elements": ["Ti", "Ti", "O", "O", "O", "O", "O", "O", "Ti", "Ti", "O", "O", "O", "O", "Ti", "Ti", "O", "O", "O", "O", "O", "O", "Ti", "Ti", "Ti", "Ti", "O", "O", "O", "O", "O", "O", "Ti", "Ti", "O", "O", "O", "O", "Ti", "Ti", "O", "O", "O", "O", "O", "O", "Ti", "Ti", "Ti", "Ti", "O", "O", "O", "O", "O", "O", "Ti", "Ti", "O", "O", "O", "O", "Ti", "Ti", "O", "O", "O", "O", "O", "O", "Ti", "Ti", "Ti", "Ti", "O", "O", "O", "O", "O", "O", "Ti", "Ti", "O", "O", "O", "O", "Ti", "Ti", "O", "O", "O", "O", "O", "O", "Ti", "Ti", "Ru", "Ru", "Ru", "Ru", "Ru", "Ru", "Ru", "Ru", "Ru", "Ru", "Ru", "Ru", "Ru", "Ru", "Ru", "Ru", "Ru", "Ru", "Ru", "Ru", "Ru", "Ru", "Ru", "Ru", "Ru", "Ru", "Ru", "Ru", "Ru", "Ru", "Ru", "Ru", "Ru", "Ru", "Ru", "Ru", "Ru", "Ru", "Ru", "Ru", "Ru", "Ru", "Ru", "Ru", "Ru", "Ru", "Ru", "Ru", "Ru", "Ru", "Ru", "Ru", "Ru", "Ru", "Ru", "Ru", "Ru", "Ru", "Ru", "Ru", "Ru", "Ru", "Ru", "Ru", "Ru", "Ru", "Ru", "Ru", "Ru", "Ru", "Ru", "Ru"], "positions_angstrom": [[-20.674, 2.935, 6.616], [-10.172, 2.935, 6.616], [-6.05, 1.974, 5.5], [-16.553, 1.974, 5.5], [-0.985, 3.722, 5.784], [-11.488, 3.722, 5.784], [-8.752, 4.314, 5.97], [-19.255, 4.314, 5.97], [-4.798, 0.796, 6.253], [-15.301, 0.796, 6.253], [-8.629, 1.864, 6.11], [-19.132, 1.864, 6.11], [-3.241, 5.202, 6.058], [-13.744, 5.202, 6.058], [-7.122, 3.183, 6.277], [-17.625, 3.183, 6.277], [-3.63, 2.246, 6.528], [-14.132, 2.246, 6.528], [-0.433, 0.994, 6.458], [-10.935, 0.994, 6.458], [-6.075, 4.71, 6.454], [-16.578, 4.71, 6.454], [-1.69, 5.083, 6.922], [-12.193, 5.083, 6.922], [-9.16, 0.308, 7.065], [-19.662, 0.308, 7.065], [-5.045, 0.899, 8.089], [-15.548, 0.899, 8.089], [-10.273, 4.433, 7.96], [-20.776, 4.433, 7.96], [-7.306, 3.223, 8.161], [-17.809, 3.223, 8.161], [-3.476, 2.324, 8.275], [-13.979, 2.324, 8.275], [-7.833, 0.509, 8.415], [-18.336, 0.509, 8.415], [-1.94, 3.429, 8.383], [-12.443, 3.429, 8.383], [-6.151, 4.905, 8.569], [-16.654, 4.905, 8.569], [-2.271, 0.665, 8.569], [-12.774, 0.665, 8.569], [-9.879, 2.006, 8.496], [-20.382, 2.006, 8.496], [-4.76, 3.627, 8.73], [-15.263, 3.627, 8.73], [-0.387, 3.238, 9.452], [-10.89, 3.238, 9.452], [-8.133, 2.206, 9.537], [-18.636, 2.206, 9.537], [-3.73, 1.91, 10.28], [-14.273, 1.835, 10.342], [-9.127, 3.492, 10.576], [-19.574, 3.402, 10.638], [-6.31, 4.771, 10.48], [-16.697, 4.895, 10.432], [-2.333, 0.582, 10.437], [-12.896, 0.47, 10.385], [-6.555, 2.043, 10.641], [-17.068, 2.215, 10.544], [-0.66, 4.878, 10.647], [-11.173, 4.92, 10.461], [-4.93, 3.201, 10.759], [-15.499, 3.172, 10.7], [-1.035, 2.132, 10.837], [-11.65, 2.15, 10.803], [-8.764, 1.057, 11.067], [-19.118, 0.854, 11.034], [-3.544, 4.681, 10.897], [-13.984, 4.516, 10.91], [-9.941, 5.173, 11.826], [-20.224, 4.971, 11.784], [-6.901, 0.448, 11.9], [-16.997, -0.049, 12.227], [-2.537, 0.934, 12.431], [-12.678, 0.46, 12.4], [-8.238, 4.624, 12.728], [-18.369, 4.316, 12.862], [-4.832, 3.347, 12.572], [-15.82, 3.761, 12.516], [-1.28, 2.247, 12.863], [-11.939, 2.16, 12.706], [-5.458, 0.499, 12.944], [-15.441, 0.714, 13.029], [-10.625, 3.668, 12.929], [-20.631, 3.416, 13.026], [-3.744, 4.857, 12.877], [-14.161, 4.791, 12.885], [-10.257, 1.138, 13.072], [-20.57, 0.874, 13.053], [-7.58, 1.95, 13.293], [-17.75, 1.54, 13.155], [-2.133, 3.842, 13.133], [-13.446, 2.984, 13.248], [-8.988, 2.627, 12.425], [-19.198, 2.29, 12.422], [-22.673, 9.589, 15.167], [-22.627, 6.885, 15.268], [-24.867, 5.5, 15.337], [-24.914, 8.128, 15.238], [-27.19, 6.497, 15.118], [-29.505, 5.032, 15.153], [-27.161, 9.317, 15.234], [-29.421, 7.83, 15.197], [-31.8, 6.381, 15.145], [-34.116, 4.912, 15.261], [-31.82, 9.084, 15.122], [-34.219, 7.674, 15.191], [-36.507, 6.076, 15.116], [-38.986, 4.474, 15.073], [-36.603, 8.772, 15.163], [-38.892, 7.234, 15.153], [-41.3, 5.824, 15.168], [-41.269, 8.554, 15.135], [-21.791, 5.544, 17.269], [-21.772, 8.31, 17.245], [-24.098, 6.837, 17.353], [-24.094, 9.519, 17.293], [-26.466, 7.957, 17.274], [-28.764, 6.469, 17.239], [-26.465, 5.266, 17.286], [-28.767, 9.225, 17.255], [-31.086, 7.731, 17.216], [-33.404, 6.262, 17.25], [-31.102, 4.996, 17.226], [-33.402, 8.936, 17.262], [-35.787, 7.415, 17.232], [-38.113, 5.887, 17.187], [-35.779, 4.704, 17.23], [-38.132, 8.636, 17.206], [-40.445, 7.141, 17.208], [-40.446, 4.423, 17.204], [-22.552, 9.651, 19.41], [-22.552, 6.929, 19.41], [-24.886, 5.417, 19.41], [-24.886, 8.139, 19.41], [-27.22, 6.627, 19.41], [-29.554, 5.115, 19.41], [-27.22, 9.349, 19.41], [-29.554, 7.837, 19.41], [-31.887, 6.325, 19.41], [-34.221, 4.813, 19.41], [-31.887, 9.046, 19.41], [-34.221, 7.534, 19.41], [-36.555, 6.022, 19.41], [-38.889, 4.51, 19.41], [-36.555, 8.744, 19.41], [-38.889, 7.232, 19.41], [-41.223, 5.72, 19.41], [-41.223, 8.442, 19.41], [-21.774, 5.619, 21.538], [-21.774, 8.341, 21.538], [-24.108, 6.829, 21.538], [-24.108, 9.55, 21.538], [-26.442, 8.038, 21.538], [-28.776, 6.526, 21.538], [-26.442, 5.317, 21.538], [-28.776, 9.248, 21.538], [-31.11, 7.736, 21.538], [-33.443, 6.224, 21.538], [-31.11, 5.014, 21.538], [-33.443, 8.946, 21.538], [-35.777, 7.433, 21.538], [-38.111, 5.921, 21.538], [-35.777, 4.712, 21.538], [-38.111, 8.643, 21.538], [-40.445, 7.131, 21.538], [-40.445, 4.409, 21.538]]}, "structure_relaxed_by_DFT": {"cell_angstrom": [[0.0, 5.443, 0.0], [-21.006, 0.0, 0.0], [0.0, 0.0, 27.038]], "elements": ["Ti", "Ti", "O", "O", "O", "O", "O", "O", "Ti", "Ti", "O", "O", "O", "O", "Ti", "Ti", "O", "O", "O", "O", "O", "O", "Ti", "Ti", "Ti", "Ti", "O", "O", "O", "O", "O", "O", "Ti", "Ti", "O", "O", "O", "O", "Ti", "Ti", "O", "O", "O", "O", "O", "O", "Ti", "Ti", "Ti", "Ti", "O", "O", "O", "O", "O", "O", "Ti", "Ti", "O", "O", "O", "O", "Ti", "Ti", "O", "O", "O", "O", "O", "O", "Ti", "Ti", "Ti", "Ti", "O", "O", "O", "O", "O", "O", "Ti", "Ti", "O", "O", "O", "O", "Ti", "Ti", "O", "O", "O", "O", "O", "O", "Ti", "Ti", "Ru", "Ru", "Ru", "Ru", "Ru", "Ru", "Ru", "Ru", "Ru", "Ru", "Ru", "Ru", "Ru", "Ru", "Ru", "Ru", "Ru", "Ru", "Ru", "Ru", "Ru", "Ru", "Ru", "Ru", "Ru", "Ru", "Ru", "Ru", "Ru", "Ru", "Ru", "Ru", "Ru", "Ru", "Ru", "Ru", "Ru", "Ru", "Ru", "Ru", "Ru", "Ru", "Ru", "Ru", "Ru", "Ru", "Ru", "Ru", "Ru", "Ru", "Ru", "Ru", "Ru", "Ru", "Ru", "Ru", "Ru", "Ru", "Ru", "Ru", "Ru", "Ru", "Ru", "Ru", "Ru", "Ru", "Ru", "Ru", "Ru", "Ru", "Ru", "Ru"], "positions_angstrom": [[-20.674, 2.935, 6.616], [-10.172, 2.935, 6.616], [-6.05, 1.974, 5.5], [-16.553, 1.974, 5.5], [-0.985, 3.722, 5.784], [-11.488, 3.722, 5.784], [-8.752, 4.314, 5.97], [-19.255, 4.314, 5.97], [-4.798, 0.796, 6.253], [-15.301, 0.796, 6.253], [-8.629, 1.864, 6.11], [-19.132, 1.864, 6.11], [-3.241, 5.202, 6.058], [-13.744, 5.202, 6.058], [-7.122, 3.183, 6.277], [-17.625, 3.183, 6.277], [-3.63, 2.246, 6.528], [-14.132, 2.246, 6.528], [-0.433, 0.994, 6.458], [-10.935, 0.994, 6.458], [-6.075, 4.71, 6.454], [-16.578, 4.71, 6.454], [-1.69, 5.083, 6.922], [-12.193, 5.083, 6.922], [-9.16, 0.308, 7.065], [-19.662, 0.308, 7.065], [-5.045, 0.899, 8.089], [-15.548, 0.899, 8.089], [-10.273, 4.433, 7.96], [-20.776, 4.433, 7.96], [-7.306, 3.223, 8.161], [-17.809, 3.223, 8.161], [-3.476, 2.324, 8.275], [-13.979, 2.324, 8.275], [-7.833, 0.509, 8.415], [-18.336, 0.509, 8.415], [-1.94, 3.429, 8.383], [-12.443, 3.429, 8.383], [-6.151, 4.905, 8.569], [-16.654, 4.905, 8.569], [-2.271, 0.665, 8.569], [-12.774, 0.665, 8.569], [-9.879, 2.006, 8.496], [-20.382, 2.006, 8.496], [-4.76, 3.627, 8.73], [-15.263, 3.627, 8.73], [-0.387, 3.238, 9.452], [-10.89, 3.238, 9.452], [-8.133, 2.206, 9.537], [-18.636, 2.206, 9.537], [-3.732, 1.902, 10.266], [-14.269, 1.842, 10.34], [-9.135, 3.518, 10.553], [-19.576, 3.433, 10.597], [-6.316, 4.782, 10.466], [-16.687, 4.92, 10.424], [-2.35, 0.53, 10.443], [-12.912, 0.466, 10.397], [-6.563, 2.062, 10.624], [-17.069, 2.245, 10.539], [-0.666, 4.882, 10.644], [-11.188, 4.923, 10.445], [-4.921, 3.19, 10.788], [-15.49, 3.188, 10.727], [-1.015, 2.138, 10.79], [-11.635, 2.171, 10.791], [-8.784, 1.068, 11.031], [-19.115, 0.883, 11.011], [-3.557, 4.647, 10.843], [-14.0, 4.517, 10.888], [-9.945, 5.18, 11.805], [-20.221, 4.991, 11.789], [-6.925, 0.454, 11.871], [-17.006, -0.01, 12.221], [-2.568, 0.939, 12.363], [-12.688, 0.481, 12.37], [-8.244, 4.644, 12.717], [-18.397, 4.33, 12.818], [-4.839, 3.338, 12.594], [-15.838, 3.782, 12.542], [-1.31, 2.244, 12.836], [-11.96, 2.169, 12.704], [-5.488, 0.496, 12.912], [-15.448, 0.761, 12.999], [-10.65, 3.682, 12.908], [-20.654, 3.426, 12.995], [-3.753, 4.903, 12.878], [-14.17, 4.821, 12.884], [-10.264, 1.153, 13.04], [-20.581, 0.905, 13.014], [-7.606, 1.976, 13.229], [-17.776, 1.57, 13.136], [-2.168, 3.831, 13.124], [-13.469, 3.004, 13.206], [-9.02, 2.628, 12.377], [-19.206, 2.329, 12.369], [-22.657, 9.604, 15.134], [-22.59, 6.907, 15.219], [-24.842, 5.502, 15.27], [-24.872, 8.13, 15.17], [-27.162, 6.505, 15.074], [-29.484, 5.062, 15.098], [-27.146, 9.321, 15.16], [-29.397, 7.839, 15.134], [-31.796, 6.372, 15.104], [-34.107, 4.904, 15.192], [-31.809, 9.112, 15.067], [-34.21, 7.663, 15.152], [-36.505, 6.088, 15.092], [-38.97, 4.489, 15.037], [-36.589, 8.758, 15.1], [-38.884, 7.233, 15.128], [-41.28, 5.808, 15.13], [-41.262, 8.556, 15.087], [-21.774, 5.569, 17.22], [-21.764, 8.299, 17.198], [-24.082, 6.825, 17.278], [-24.099, 9.534, 17.222], [-26.452, 7.97, 17.181], [-28.758, 6.475, 17.173], [-26.442, 5.262, 17.208], [-28.751, 9.225, 17.173], [-31.07, 7.731, 17.157], [-33.412, 6.236, 17.194], [-31.078, 4.999, 17.17], [-33.397, 8.951, 17.207], [-35.778, 7.422, 17.168], [-38.108, 5.885, 17.139], [-35.755, 4.698, 17.153], [-38.115, 8.64, 17.143], [-40.437, 7.133, 17.16], [-40.434, 4.409, 17.154], [-22.536, 9.65, 19.303], [-22.536, 6.929, 19.303], [-24.87, 5.417, 19.303], [-24.87, 8.139, 19.303], [-27.204, 6.626, 19.303], [-29.538, 5.114, 19.303], [-27.204, 9.348, 19.303], [-29.538, 7.836, 19.303], [-31.872, 6.324, 19.303], [-34.206, 4.812, 19.303], [-31.872, 9.046, 19.303], [-34.206, 7.534, 19.303], [-36.54, 6.022, 19.303], [-38.874, 4.51, 19.303], [-36.54, 8.743, 19.303], [-38.874, 7.231, 19.303], [-41.208, 5.719, 19.303], [-41.208, 8.441, 19.303], [-21.758, 5.618, 21.431], [-21.758, 8.34, 21.431], [-24.092, 6.828, 21.431], [-24.092, 9.55, 21.431], [-26.426, 8.038, 21.431], [-28.76, 6.526, 21.431], [-26.426, 5.316, 21.431], [-28.76, 9.247, 21.431], [-31.094, 7.735, 21.431], [-33.428, 6.223, 21.431], [-31.094, 5.014, 21.431], [-33.428, 8.945, 21.431], [-35.762, 7.433, 21.431], [-38.096, 5.921, 21.431], [-35.762, 4.711, 21.431], [-38.096, 8.642, 21.431], [-40.43, 7.13, 21.431], [-40.43, 4.409, 21.431]]}, "run_times": ["search of a film's placings with PET-MAD (168 atoms): 217 s on 16 vCPUs (AMD EPYC).", "r²SCAN+rVV10 relaxation of a slab, 5 runs (72 to 168 atoms): 40 to 550 s each on 16 vCPUs (AMD EPYC).", "r²SCAN+rVV10 levels of a slab (168 atoms): 85 s on 16 vCPUs (AMD EPYC)."]}